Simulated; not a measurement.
{"material": "amorphous SiO₂/largely crystalline HfO₂ with an oxide layer of 50% Ca and 50% Ce, at 10.9×10¹⁴ cations/cm²", "family": "thinner and thicker dipole layers between amorphous silica and largely crystalline hafnia", "design": {"dopant": "Ca", "codopant": "Ce", "share": 50, "cations": 12}, "added_cations_1e14_per_cm2": {"Ca": 5.44, "Ce": 5.44}, "method": "Learned potentials made this structure. NEP89 quenched the two films, and PET-MAD relaxed them, and then, with every mass set to 25 u, melted the middle of the stack at 5000 K, held it at 3200 K for 4.5 ps, cooled it to 1400 K in 9 ps and then to 100 K, and relaxed it. r²SCAN at 500 eV (PAW, Γ point, dipole correction) then relaxed it for up to 12 steps, towards 0.12 eV/Å. Atoms tagged 0 stayed where the potentials put them, and those tagged 2 moved as one body. The undoped stacks' and crystalline oxides' values were calculated beforehand in the DFT code, with the same PAW files. A threshold shift is the vacuum step of a blank, which is the same stack with a layer of HfO₂, less this stack's. The blank's layer has as many cations as this one. What HSE06 adds to the blank is taken from a blank with eight. No cell was tested for whether bonds still join the silica to the hafnia.", "check_against_measurements": "At this dose the method failed its check. With La, Al and Y, mean shifts from the blank were 0.37 V off, where predicting no shift gives 0.29, though the three came out in the measured order. From the stack with no layer, which wasn't the check's zero, they were 0.20 V off. The measured values were interpolated or scaled from other doses, and the other elements and quantities are unchecked at this one. No measured shift was compared for Ca. No measured shift was compared for Ce.", "limits": "There is no silicon channel, gate metal or fixed charge, and the layer was put at the interface by hand. The potentials have no explicit long-range electrostatics. PET-MAD's energies favour large dipoles more than r²SCAN's do, so it probably exaggerates differences between layers. The slab's free faces can set its gap. The melt's height is fixed by an assumed volume for each oxide, which the added thickness mostly repeats.", "note": "This is one small glass. Its step scatters from glass to glass by 0.6 to 1.2 V, depending on the layer, so only the mean of many is a prediction. A state's shares are as the DFT code divides it among the atoms, and another division would give other shares.", "zero_of_the_shifts": "The blank only adds HfO₂ to HfO₂, which should shift nothing, yet its vacuum step lies 0.41 ± 0.05 V from that of the stack with no layer, for an unknown cause. So the zero of these shifts is unsure by about that much, and those from the blank were mostly more negative than the measured ones.", "threshold_shift_of_all_cells_V": {"mean": -0.842, "standard_error": 0.06, "cells": 122, "mean_from_the_stack_with_no_layer": -0.416}, "r2SCAN": {"vacuum_step_hafnia_less_silica_eV": -0.092, "slab_gap_eV": 1.292, "highest_filled_state_shares": {"O": 0.95, "Si": 0.0, "Hf": 0.04, "Ce": 0.01, "Ca": 0.0}, "lowest_empty_state_shares": {"O": 0.04, "Si": 0.0, "Hf": 0.0, "Ce": 0.96, "Ca": 0.0}, "threshold_shift_V": -1.703, "largest_force_left_eV_per_angstrom": 0.11, "dopants": {"Ca": {"effective_coordination_number": 4.59, "oxygen_bond_angstrom": 2.329, "share_of_its_oxygens_on_Si": 0.69, "share_of_its_oxygens_on_Hf": 0.27}, "Ce": {"effective_coordination_number": 5.49, "oxygen_bond_angstrom": 2.253, "share_of_its_oxygens_on_Si": 0.37, "share_of_its_oxygens_on_Hf": 0.63}}, "Si_O_Si_bridges": 39, "oxygens_on_one_Si": 18, "O_O_bonds": 0}, "structure_from_the_learned_potentials": {"cell_angstrom": [10.5, 10.5, 31.0], "elements": "O O O O O O O O O O Si O O Si O Si O Si Si Si O O Si O Si Si O O O O O O O O O Si Si Si Si O O O O Si Si Si Si O O O O O O Si O Si Si Si O Si Si O O O Si O O O O O O O O O Hf O O Hf O O O O Hf Hf O Hf Hf O O O O O O O Hf Hf Hf O O O Hf O O O O Hf O O O O O Hf Hf O O O O Hf O O O Hf Hf O O Hf Hf O O O Hf O Hf O O Hf Hf O Hf O Hf O O O Ce O O O O Ca O Ca Ca Ce Ca O O Ce O O O Ce O O O O Ce O O Ca O Ce O Ca", "tags": "111111010110011001101100110001111110100000001100101011010100010101000000212212122222111121121111122112211112221212222211212122112222211111212211111111111111111111111111111111", "positions_angstrom": [[7.848, 3.135, 13.628], [3.28, 2.418, 11.222], [9.71, 10.333, 11.183], [1.502, 0.466, 10.061], [8.671, 6.643, 11.314], [9.993, 5.893, 13.64], [4.453, 9.65, 7.075], [9.863, 8.336, 12.805], [8.537, 1.467, 6.626], [3.585, 9.567, 11.886], [2.413, 8.909, 12.801], [7.376, 3.233, 5.313], [0.946, 4.693, 7.315], [2.562, 2.885, 12.654], [5.823, 0.122, 10.913], [6.876, 3.673, 9.237], [5.668, 2.308, 6.838], [4.122, 2.444, 15.41], [1.839, 1.982, 10.516], [7.638, 4.477, 6.354], [7.751, 7.537, 16.722], [6.958, 2.111, 9.781], [7.037, 1.801, 6.098], [3.736, 7.984, 9.134], [7.059, 3.155, 15.037], [0.007, 10.329, 9.793], [4.227, 7.091, 6.727], [0.634, 2.072, 6.907], [2.06, 8.692, 7.208], [5.934, 9.57, 13.16], [2.268, 4.447, 12.862], [3.958, 5.802, 10.601], [1.232, 2.378, 20.363], [7.611, 4.568, 10.325], [9.082, 0.261, 13.676], [10.15, 5.696, 7.339], [5.199, 9.331, 11.768], [1.544, 3.213, 7.644], [5.978, 0.838, 9.485], [6.539, 0.26, 5.721], [0.088, 8.867, 9.041], [5.784, 6.479, 8.704], [7.687, 3.846, 7.852], [4.573, 2.698, 7.964], [0.236, 2.371, 17.166], [4.766, 6.957, 9.919], [0.469, 8.68, 7.459], [9.09, 5.178, 6.214], [5.536, 7.956, 10.987], [5.279, 3.87, 8.879], [1.255, 5.783, 15.84], [10.352, 9.984, 6.683], [1.2, 10.055, 12.964], [10.059, 9.902, 12.732], [9.738, 0.863, 8.813], [9.014, 6.963, 12.877], [5.798, 6.813, 7.096], [9.037, 5.376, 10.361], [4.536, 1.378, 8.92], [9.944, 0.983, 7.213], [3.575, 8.362, 7.545], [6.152, 2.393, 18.502], [6.461, 5.6, 6.267], [1.092, 2.29, 12.005], [6.073, 9.755, 6.938], [10.241, 4.58, 11.028], [9.519, 5.755, 8.832], [6.605, 8.215, 6.786], [3.15, 3.108, 7.303], [6.627, 10.364, 8.354], [1.504, 2.949, 9.232], [10.481, 7.232, 6.942], [4.633, 1.321, 23.869], [9.804, 8.062, 21.589], [1.13, 8.042, 25.259], [1.128, 9.296, 23.676], [10.137, 8.971, 15.875], [6.379, 5.457, 24.158], [3.127, 5.819, 18.057], [1.133, 6.57, 23.871], [6.379, 4.083, 25.629], [8.126, 9.298, 23.676], [9.88, 5.459, 24.159], [4.632, 2.79, 25.26], [1.221, 5.081, 19.833], [0.982, 3.905, 21.558], [10.004, 1.213, 20.34], [9.91, 5.228, 21.957], [8.13, 6.573, 23.869], [7.783, 7.802, 19.731], [4.346, 2.19, 20.593], [1.133, 4.044, 23.679], [4.718, 7.634, 19.826], [6.327, 10.482, 22.017], [2.993, 6.41, 20.244], [1.256, 9.133, 21.474], [1.298, 4.95, 17.704], [2.882, 1.643, 25.686], [2.88, 4.084, 25.637], [0.995, 10.345, 19.937], [8.202, 3.816, 21.589], [9.875, 1.644, 25.686], [2.882, 6.894, 25.687], [6.437, 5.188, 22.046], [1.682, 2.913, 17.702], [4.827, 5.636, 16.876], [9.836, 2.674, 21.897], [6.38, 9.334, 25.634], [8.13, 1.326, 23.86], [4.63, 6.572, 23.867], [2.935, 10.338, 21.977], [9.878, 0.208, 24.16], [4.741, 3.772, 21.637], [6.379, 6.892, 25.686], [9.88, 6.894, 25.685], [4.636, 9.297, 23.674], [4.627, 4.045, 23.678], [2.88, 0.208, 24.159], [7.994, 10.477, 19.971], [8.274, 2.514, 19.944], [1.129, 1.321, 23.876], [4.635, 9.116, 21.488], [4.632, 8.042, 25.259], [9.849, 10.493, 22.0], [2.88, 9.335, 25.628], [8.13, 2.792, 25.255], [6.341, 1.324, 20.27], [6.506, 2.694, 21.786], [8.13, 4.05, 23.673], [6.385, 1.641, 25.683], [8.129, 8.042, 25.26], [9.878, 4.085, 25.63], [6.382, 0.205, 24.158], [2.82, 4.924, 21.953], [7.88, 2.195, 16.09], [6.342, 6.344, 20.336], [8.019, 9.14, 21.5], [8.082, 5.113, 20.002], [1.13, 2.794, 25.263], [5.065, 10.23, 19.698], [2.881, 5.456, 24.163], [9.875, 9.335, 25.631], [6.349, 7.916, 21.788], [3.02, 7.803, 21.741], [9.869, 6.676, 20.0], [9.946, 3.819, 17.143], [4.502, 6.304, 14.907], [3.943, 3.919, 16.047], [1.992, 7.438, 12.294], [1.833, 5.689, 10.882], [6.248, 5.607, 18.274], [6.02, 8.119, 14.865], [7.026, 1.076, 12.876], [2.557, 6.278, 14.294], [2.847, 1.252, 19.259], [0.338, 1.555, 15.761], [3.697, 1.198, 16.303], [9.343, 6.829, 15.875], [4.648, 5.12, 20.223], [5.626, 2.37, 14.682], [7.854, 7.188, 13.965], [6.229, 8.83, 18.153], [9.919, 1.326, 18.122], [10.223, 6.303, 17.91], [3.108, 2.193, 14.005], [4.994, 7.744, 16.957], [8.924, 0.124, 16.123], [1.334, 7.663, 19.955], [2.888, 8.669, 14.336], [9.967, 3.713, 13.093], [6.919, 9.992, 16.491], [7.632, 3.656, 18.038], [6.802, 4.507, 15.914], [2.074, 0.146, 15.256]]}, "structure_after_r2SCAN": {"cell_angstrom": [10.5, 10.5, 31.0], "elements": "O O O O O O O O O O Si O O Si O Si O Si Si Si O O Si O Si Si O O O O O O O O O Si Si Si Si O O O O Si Si Si Si O O O O O O Si O Si Si Si O Si Si O O O Si O O O O O O O O O Hf O O Hf O O O O Hf Hf O Hf Hf O O O O O O O Hf Hf Hf O O O Hf O O O O Hf O O O O O Hf Hf O O O O Hf O O O Hf Hf O O Hf Hf O O O Hf O Hf O O Hf Hf O Hf O Hf O O O Ce O O O O Ca O Ca Ca Ce Ca O O Ce O O O Ce O O O O Ce O O Ca O Ce O Ca", "tags": "111111010110011001101100110001111110100000001100101011010100010101000000212212122222111121121111122112211112221212222211212122112222211111212211111111111111111111111111111111", "positions_angstrom": [[7.927, 3.038, 13.464], [3.34, 2.315, 11.129], [9.749, 10.259, 11.189], [1.52, 0.433, 9.984], [8.75, 6.572, 11.37], [10.218, 5.77, 13.577], [4.453, 9.65, 7.075], [10.033, 8.225, 12.834], [8.537, 1.467, 6.626], [3.632, 9.568, 11.76], [2.508, 8.833, 12.68], [7.376, 3.233, 5.313], [0.946, 4.693, 7.315], [2.669, 2.761, 12.583], [5.877, 0.086, 10.879], [6.876, 3.673, 9.237], [5.668, 2.308, 6.838], [4.264, 2.371, 15.282], [1.872, 1.931, 10.469], [7.638, 4.477, 6.354], [8.786, 8.274, 16.804], [6.961, 2.111, 9.77], [7.037, 1.801, 6.098], [3.736, 7.984, 9.134], [7.199, 3.0, 14.9], [0.011, 10.319, 9.782], [4.227, 7.091, 6.727], [0.634, 2.072, 6.907], [2.06, 8.692, 7.208], [5.989, 9.556, 13.08], [2.425, 4.328, 12.773], [3.947, 5.772, 10.589], [1.724, 2.262, 20.038], [7.587, 4.596, 10.311], [9.178, 0.128, 13.666], [10.15, 5.696, 7.339], [5.236, 9.306, 11.709], [1.544, 3.213, 7.644], [5.978, 0.838, 9.485], [6.539, 0.26, 5.721], [0.088, 8.867, 9.041], [5.784, 6.479, 8.704], [7.687, 3.846, 7.852], [4.573, 2.698, 7.964], [0.559, 2.389, 16.82], [4.752, 6.935, 9.911], [0.469, 8.68, 7.459], [9.09, 5.178, 6.214], [5.555, 7.901, 10.979], [5.279, 3.87, 8.879], [1.756, 5.875, 15.566], [10.352, 9.984, 6.683], [1.313, 9.982, 12.863], [10.174, 9.802, 12.718], [9.738, 0.863, 8.813], [9.187, 6.835, 12.92], [5.798, 6.813, 7.096], [9.053, 5.317, 10.372], [4.536, 1.378, 8.92], [9.944, 0.983, 7.213], [3.575, 8.362, 7.545], [6.538, 2.346, 18.286], [6.461, 5.6, 6.267], [1.167, 2.21, 11.973], [6.073, 9.755, 6.938], [10.222, 4.446, 11.001], [9.519, 5.755, 8.832], [6.605, 8.215, 6.786], [3.15, 3.108, 7.303], [6.627, 10.364, 8.354], [1.504, 2.949, 9.232], [10.481, 7.232, 6.942], [5.102, 1.173, 23.572], [10.3, 7.956, 21.306], [1.6, 7.894, 24.962], [1.597, 9.148, 23.379], [10.884, 9.186, 15.556], [6.848, 5.309, 23.862], [3.606, 5.76, 17.8], [1.602, 6.422, 23.574], [6.848, 3.934, 25.332], [8.596, 9.15, 23.379], [10.349, 5.311, 23.862], [5.101, 2.642, 24.964], [1.698, 4.951, 19.51], [1.47, 3.785, 21.258], [10.533, 1.13, 20.036], [10.396, 5.088, 21.652], [8.599, 6.425, 23.572], [8.304, 7.614, 19.528], [4.766, 2.061, 20.331], [1.602, 3.896, 23.382], [5.206, 7.512, 19.574], [6.808, 10.356, 21.716], [3.479, 6.284, 19.96], [1.738, 8.996, 21.163], [1.807, 4.902, 17.391], [3.351, 1.494, 25.389], [3.349, 3.935, 25.34], [1.455, 10.213, 19.612], [8.67, 3.64, 21.315], [10.345, 1.496, 25.389], [3.351, 6.746, 25.39], [6.905, 5.046, 21.756], [2.015, 2.877, 17.362], [5.33, 5.549, 16.643], [10.344, 2.548, 21.598], [6.849, 9.186, 25.337], [8.6, 1.178, 23.563], [5.1, 6.424, 23.57], [3.394, 10.201, 21.686], [10.347, 0.06, 23.863], [5.196, 3.648, 21.342], [6.848, 6.743, 25.389], [10.349, 6.746, 25.388], [5.105, 9.149, 23.377], [5.096, 3.897, 23.381], [3.349, 0.06, 23.862], [8.269, 10.232, 19.522], [8.711, 2.3, 19.698], [1.598, 1.172, 23.579], [5.085, 8.986, 21.219], [5.101, 7.894, 24.962], [10.24, 10.392, 21.647], [3.35, 9.187, 25.331], [8.599, 2.644, 24.958], [6.754, 1.211, 20.0], [6.947, 2.566, 21.51], [8.599, 3.902, 23.376], [6.854, 1.493, 25.386], [8.598, 7.894, 24.963], [10.348, 3.937, 25.333], [6.852, 0.057, 23.861], [3.3, 4.8, 21.645], [8.165, 2.14, 15.904], [6.82, 6.212, 20.086], [8.487, 9.016, 21.202], [8.561, 4.94, 19.738], [1.599, 2.645, 24.966], [5.471, 10.11, 19.416], [3.35, 5.307, 23.866], [10.344, 9.187, 25.334], [6.822, 7.797, 21.513], [3.488, 7.665, 21.464], [10.34, 6.528, 19.753], [10.289, 3.836, 16.876], [4.993, 6.268, 14.676], [4.098, 3.92, 15.744], [2.106, 7.372, 12.152], [1.796, 5.565, 10.854], [6.803, 5.545, 18.009], [6.337, 8.205, 14.742], [7.176, 0.97, 12.784], [3.1, 6.176, 14.001], [3.342, 1.171, 18.851], [0.567, 1.67, 15.371], [3.853, 1.172, 16.252], [10.148, 7.163, 15.713], [5.136, 4.977, 19.899], [5.781, 2.185, 14.599], [8.15, 7.12, 14.112], [6.791, 8.796, 18.031], [10.328, 1.294, 17.805], [10.755, 6.271, 17.608], [3.279, 2.051, 13.888], [5.649, 7.576, 16.769], [9.184, 0.033, 16.067], [1.822, 7.531, 19.67], [3.111, 8.559, 14.163], [10.102, 3.572, 13.184], [7.118, 10.026, 16.236], [8.071, 3.583, 17.812], [6.896, 4.335, 15.761], [2.223, 0.041, 15.145]]}, "run_times": ["melt and quench of 2 cells with the learned potential PET-MAD, 64 runs (174 atoms): 2,897 to 6,172 s each on 4 vCPUs (AMD EPYC, Intel Xeon).", "r²SCAN relaxation, 128 runs (174 atoms): 492 to 6,508 s each on 16 vCPUs (AMD EPYC, Intel Xeon).", "HSE06 single point, 3 runs (174 atoms): 1,021 to 1,399 s each on 16 vCPUs (Intel Xeon)."]}